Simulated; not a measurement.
{"formula": "PrYNBr3", "space_group": "C2/m", "property": "effective masses", "method": {"name": "r²SCAN+rVV10 without spin–orbit coupling or phonons, as the bare bands' conductivity masses, averaged over each edge's carriers at 300 K", "program": "Our DFT code and BoltzTraP2 26.3.1", "known_error": "We have no test with 4f electrons in the core, and in our tests against HSE06 with spin–orbit coupling, r²SCAN's mean masses were 8% off for the electrons of 12 semiconductors and 13% off for the holes of nine, which were mostly too light."}, "notes": ["A carrier's mass is the harmonic mean over directions.", "The distance to the next band is the least at one k-point, among the states within 0.1 eV of the edge.", "Real 4f levels, which are left out, can lie within the gap, and then take the place of a band edge.", "Values are capped at 50 mₑ. A heavier mass is only rough, and the interpolation's noise can make it far too light.", "Coordinates of k are in the reciprocal axes of the conventional cell.", "The remaining notes are on the crystal's structure and ground state.", "Pr is calculated as trivalent, with its 4f electrons held in the core, so their moment and levels are left out. Its PAW file is pslibrary's, regenerated with an added f projector that was set by agreement with VASP.", "The gap in r²SCAN+rVV10 is usually too narrow, but the 4f levels that are left out, above all Pr's and Tb's, can really lie inside a wide gap, and make the real one narrower still."], "structure": {"cell": {"a": 16.893, "b": 3.978, "c": 11.195, "beta": 120.16}, "sites": [["Pr", "4i", 0.1348, 0, 0.2877], ["Y", "4i", 0.4187, 0, 0.0432], ["N", "4i", 0.4293, 0, 0.8517], ["Br", "4i", 0.0554, 0, 0.75], ["Br", "4i", 0.2232, 0, 0.1114], ["Br", "4i", 0.342, 0, 0.4834]], "relaxed_in": "r²SCAN+rVV10", "starting_structure": "a calculated one from the Open Quantum Materials Database"}, "values": {"electron_mass_mₑ": 1.5, "electron_masses_by_direction_mₑ": {"along b": 0.94, "at 9° from a": 1.4, "at 9° from the normal to the ab plane": 4.3}, "electron_mass_within_layers_mₑ": 1.5, "electron_density_of_states_mass_mₑ": 1.5, "effective_density_of_conduction_states_at_300_K_per_cm3": 4.6e+19, "conduction_bottom_at": "zone-boundary point k = (1, 0, 0)", "distance_to_the_next_conduction_band_eV": 1.35, "hole_mass_mₑ": 2.5, "hole_masses_by_direction_mₑ": {"along b": 0.83, "along c": "over 50", "normal to the bc plane": "over 50"}, "hole_mass_within_layers_mₑ": 1.7, "hole_density_of_states_mass_mₑ": 6.6, "effective_density_of_valence_states_at_300_K_per_cm3": 4.2e+20, "valence_top_at": "zone-boundary point k = (0.5, 0.5, 0)", "distance_to_the_next_valence_band_eV": 0.37}, "ground_state": {"method": "r²SCAN+rVV10", "program": "our DFT code", "energy_above_hull_meV_per_atom": 31, "magnetic_order_without_4f_moments": "none"}, "notes_on_the_results": {"notes": ["Holes, whose edge lies at the zone-boundary point k = (0.5, 0.5, 0): 0.83 mₑ along b, 170 along c and 2200 normal to the bc plane, with a harmonic mean of 2.48. Within the layers the mass runs from 0.83 mₑ along b to 350 at 16° from the normal to the ab plane, with a harmonic mean of 1.66, or 1.64 with the heavier counted as 50. Their density-of-states mass, with all bands and valleys, is 6.59 mₑ. At the edge's own wavevector, the next band lies 0.52 eV lower. Among the states within 0.1 eV of the edge, that vertical distance falls to about 0.37 eV."]}, "run_times": {"this_property": ["Our DFT code, r²SCAN+rVV10 single point with band energies, 5 runs (12 atoms, 36 k-points): from 10 s (bands at 253 k-points) to 24 s (bands at 320 k-points) on 16 vCPUs (Intel Xeon), summing to 75 s.", "Our DFT code, r²SCAN+rVV10 single point with band energies (12 atoms, 36 k-points, bands at 1 k-point): 19 s on 4 vCPUs (Intel Xeon).", "BoltzTraP2, band interpolation and Boltzmann transport (12 atoms, 3 bands, 531 irreducible k-points): 8 s on 4 vCPUs (AMD EPYC).", "Together these used 22 vCPU-minutes."]}}